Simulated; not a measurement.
{"formula": "Ag2AuNpCl8", "space_group": "P-1", "property": "Mössbauer parameters", "of": {"nucleus": "197Au"}, "method": {"name": "r²SCAN", "program": "dft", "known_error": "Those of linear gold(I) were 11 to 38% too small, and those of square-planar gold(III) up to 1.9 mm/s off, most of all where the measured one is near zero. These runs use the DFT code's usual PAW data, as the ground state did."}, "notes": ["The hyperfine field rests on the calculated magnetic order, leaves out its orbital and dipolar parts, which can be as large, and isn't given as a value. It has hardly been tested at this nucleus, and may be several times off.", "Spin–orbit coupling is left out, which can move the gradients at and beside Au and Np. In our tests it moved some heavy elements' by next to nothing, and Bi's in Bi₂Se₃ by over half.", "The gradients are those of the magnetic state, whose order, uneven filling of the orbitals or slight distortion can give a site a gradient or an asymmetry that the structure's symmetry forbids.", "The line was fitted to shifts from −1.47 to +2.45 mm/s, so one outside that range may be further off.", "The remaining notes are on the crystal's structure and ground state.", "The ground state's moments on neptunium are the spins alone, without the orbital moments that spin–orbit coupling brings. The real moments on neptunium, and their order, may be quite different, or they may vanish.", "r²SCAN+U can choose the wrong magnetic order, or give one to a crystal that really has none."], "caution": "The crystal's structure or ground state is in some doubt; see the notes after the results.", "values": {"sites": {"Au": {"isomer_shift_mm_per_s": null, "quadrupole_splitting_mm_per_s": -1.87, "Vzz_1e21_V_per_m2": -17.5, "asymmetry": 0.2, "Vzz_axis": "towards a neighbouring Cl", "contact_hyperfine_field_T": null}}}, "structure": {"cell": {"a": 6.583, "b": 7.257, "c": 8.727, "alpha": 63.33, "beta": 75.03, "gamma": 63.23}, "sites": [["Ag", "2i", 0.4005, 0.5371, 0.7989], ["Au", "1a", 0, 0, 0], ["Np", "1g", 0, 0.5, 0.5], ["Cl", "2i", 0.0633, 0.8813, 0.3087], ["Cl", "2i", 0.0119, 0.5417, 0.7799], ["Cl", "2i", 0.3952, 0.8068, 0.9419], ["Cl", "2i", 0.4364, 0.273, 0.4997]], "relaxed_in": "r²SCAN+U (U = 1 eV on Np)", "starting_structure": "a calculated one from the Alexandria database"}, "ground_state": {"method": "r²SCAN+U", "program": "dft", "energy_above_hull_meV_per_atom": 44, "magnetic_order": "antiferromagnetic", "kind_of_order_is_decided_in_this_method": false}, "notes_on_the_results": {"notes": ["The parameters are for atoms at rest. Velocities are for the γ ray of 77.3 keV. They are calculated without the U, on the structure and in the magnetic order that r²SCAN+U gave. The splitting has the sign of eQVzz, for the ground level's tabulated quadrupole moment Q of +547 mb (Stone, IAEA, INDC(NDS)-0833, 2021).", "At Au the isomer shift comes out as −2.11 mm/s.", "At Au the calculation gives a contact hyperfine field of size 40.3 T.", "By Löwdin's projections in the DFT code, Au's d orbitals hold 9.46 electrons, and dxy + dx²−y² − (dxz + dyz)/2 − dz² is +0.23, with z along the axis of Vzz. These counts move charge from anions to cations, so they compare only between sites with like neighbours, and to about 0.03 electron. A positive imbalance makes Vzz more positive, but uneven p orbitals, which aren't counted, often outweigh it.", "The isomer shift is against a source in Pt, from the density at the nucleus by a straight line that is fitted to the measured shifts of 12 sites. It misses those by nearly a fifth of their range, so the shift isn't given as a value.", "The remaining notes are on the crystal's structure and ground state.", "The crystal's relaxation moved far from the starting structure.", "The electrons with a U may settle in several states, and this is the lowest that a search found in this cell.", "The crystal has moments on Au, which has no U, and in our tests on such compounds the gap in r²SCAN+U was typically a third of HSE06's."]}, "run_times": {"this_property": ["r²SCAN single point with electric field gradients (24 atoms, 60 k-points, spin-polarised): 52 s on 16 vCPUs (Intel Xeon).", "r²SCAN single point, 3 runs (24 atoms, spin-polarised): from 65 s (18 k-points) to 5.8 min (60 k-points) on 16 vCPUs (Intel Xeon), summing to 12 min.", "Together these used 3.6 vCPU-hours."]}}